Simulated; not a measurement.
{"formula": "ErFe4B", "space_group": "P6/mmm", "property": "optical response and colour of a metal", "method": {"name": "r²SCAN", "program": "our DFT code", "known_error": "In our tests on 21 metals, its reflectance near 633 nm missed the measured one by 4 percentage points in the median, but by 19 to 28 in copper, TiN and AuAl₂, and in an earlier test by 38 in VN."}, "notes": ["The spectrum is that of independent particles, without local fields or spin–orbit coupling. The free electrons' damping isn't calculated, but taken as 0.1 eV. The transitions between bands are smeared by 0.1 eV, and their lifetimes, which would smooth peaks and dips, are left out.", "A reflectance is a flat surface's at normal incidence, and the colour is that of its mirror reflection in daylight. They and ε are means over polarisations. The film is free-standing and has that mean ε, and the sunlight is AM1.5G. The sphere is far smaller than the wavelength, and a value for a range is a mean over photon energy.", "These are the figures of the magnetic order that is given, and can change much with that order. The plasma energy and colour can be far off if the moments are false. The 4f electrons of Er are held in the core, so every transition from or to them is missing.", "The lowest plasmon is taken as the first energy at which ε₁ rises through zero with an ε₂ under 2, or under 5 if that zero is sharp. The strongest peak of energy loss can lie far higher. Over 8 eV ε₁ often grazes zero, so the plasmon can be many eV wide, and another zero could have counted. Its energy hasn't been tested against measurement.", "The remaining notes are on the crystal's structure and ground state.", "Er is calculated as trivalent, with its 4f electrons held in the core, so their moment and levels are left out. Its PAW file is pslibrary's, regenerated with an added f projector that was set by agreement with VASP.", "r²SCAN puts the magnetic metals Cr, Fe and Co too low in energy beside many of their compounds, so one that has been made can seem unstable, most of all where that element is among its competing phases.", "r²SCAN can give a metal moments that are too large, or that the real one lacks, and can choose the wrong order."], "structure": {"cell": {"a": 5.037, "c": 7.04}, "sites": [["Er", "1a", 0, 0, 0], ["Er", "1b", 0, 0, 0.5], ["Fe", "2c", "1/3", "2/3", 0], ["Fe", "6i", 0.5, 0, 0.285], ["B", "2d", "1/3", "2/3", 0.5]], "relaxed_in": "r²SCAN", "starting_structure": "a measured one from the Crystallography Open Database"}, "values": {"unscreened_plasma_energy_of_free_electrons_eV": 3.4, "least_unscreened_plasma_energy_over_polarisations_eV": 2.73, "polarisation_of_plasmon_and_onset": "along c", "lowest_plasmon_eV": 9.27, "interband_onset_eV": null, "reflectance_percent": {"450 nm": 54, "550 nm": 57, "633 nm": 59, "650 nm": 59}, "permittivity_at_633_nm": {"ε1": -3.3, "ε2": 23}, "interband_ε2": {"0.5 eV": 61, "0.75 eV": 42, "1 eV": 39, "1.25 eV": 34, "1.5 eV": 29, "2 eV": 22, "3 eV": 14, "5 eV": 6.8}, "plasmonic_quality_−ε1/ε2_at_633_nm": 0.14, "colour_CIELAB": {"L*": 80, "a*": 1, "b*": 3, "C*": 3}, "sunlight_absorbed_by_an_opaque_piece_percent": 40, "daylight_through_a_10_nm_film_percent": 22, "width_of_hyperbolic_range_eV": 0.0, "absorption_of_a_small_sphere_in_water_um2_per_um3": {"400 to 700 nm": 15, "700 to 1350 nm": 4.4}, "mean_interband_ε2_from_800_to_2500_nm": 39}, "ground_state": {"method": "r²SCAN", "program": "our DFT code", "energy_above_hull_meV_per_atom": 19, "magnetic_order_without_4f_moments": "ferromagnetic"}, "notes_on_the_results": {"notes": ["The free electrons' plasma energy is 3.40 eV (2.7 across c and 4.4 along c). The plasmon is given for light polarised along c, where the crystal conducts best. That polarisation's ε₁ first rises through zero at 1.18 eV, but with an ε₂ of 30 that is too damped to count as a plasmon. The lowest zero that is sharp, or has little loss, is the plasmon at 9.27 eV.", "For light polarised along c, the ε₂ of the transitions between bands is already over 1 at 0.3 eV, the lowest energy that is looked at, so no onset is given. A clear window, in which it stays under 1 just above the plasmon, is looked for only where the plasmon lies under 5 eV.", "At 633 nm, depending on the polarisation, it reflects 58% across c and 61% along c, a contrast of 3 points.", "The absorption of a small sphere of it in water has no strong, clear peak between 0.5 and 5 eV, but rises to 74 μm² per μm³ by 5 eV. The sphere's plasmon needs ε₁ near −3.5 and a small ε₂.", "From 0.54 eV to 1.17 eV, ε₁ is negative for one polarisation and positive for another, and that is the widest of several such stretches. But to count as hyperbolic it has to be larger in size than ε₂ in both, and no such range is 0.05 eV wide. Within that stretch it comes nearest at 0.96 eV, where ε is 11 + 42i across c and −10 + 36i along c."]}, "run_times": {"this_property": ["Our DFT code, r²SCAN single point with independent-particle optics (12 atoms, 700 k-points, 100 empty bands, spin-polarised): 50 min on 16 vCPUs (AMD EPYC)."]}}